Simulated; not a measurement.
{"formula": "CuPO3F", "space_group": "P-1", "property": "electric field gradients and quadrupole couplings", "method": {"name": "r²SCAN", "program": "dft", "known_error": "In our tests on 74 crystals, none a known magnet or with a U, 83 quadrupole couplings lay typically 10% from the measured ones, but small ones can be far off, and in four salts with nearly degenerate d orbitals Fe's Mössbauer splittings were mostly 1.6 to 3 times too large."}, "notes": ["The gradients are for atoms at rest. Vzz is the tensor's principal value of largest size. A coupling is the size of eQVzz/h, for the isotope's tabulated quadrupole moment Q (Stone, IAEA, INDC(NDS)-0833, 2021). A site's number counts its element's sites in the structure's order.", "The gradients are those of the magnetic state, whose order, uneven filling of the orbitals or slight distortion can give a site a gradient or an asymmetry that the structure's symmetry forbids. Where it makes a site's atoms differ, the largest is given. An NQR line leaves out the hyperfine field of that order, which would split it.", "The remaining notes are on the crystal's structure and ground state.", "r²SCAN can choose the wrong magnetic order, or give one to a crystal that really has none."], "caution": "Some of these results are doubtful; see the notes after them.", "values": {"sites": {"Cu1": {"Vzz_1e21_V_per_m2": -13.6, "asymmetry": 0.11, "Vzz_axis": "at 89° to its shortest bond (to O)", "isotope": "63Cu", "quadrupole_coupling_size_MHz": 72.5, "highest_NQR_line_MHz": 36.3}, "Cu2": {"Vzz_1e21_V_per_m2": -17.7, "asymmetry": 0.22, "Vzz_axis": "at 78° to its shortest bond (to O)", "isotope": "63Cu", "quadrupole_coupling_size_MHz": 94.3, "highest_NQR_line_MHz": 47.5}, "Cu3": {"Vzz_1e21_V_per_m2": -17.2, "asymmetry": 0.88, "Vzz_axis": "at 83° to its shortest bond (to O)", "isotope": "63Cu", "quadrupole_coupling_size_MHz": 91.3, "highest_NQR_line_MHz": 51.2}, "P1": {"Vzz_1e21_V_per_m2": 5.89, "asymmetry": 0.39}, "P2": {"Vzz_1e21_V_per_m2": 5.73, "asymmetry": 0.46}, "P3": {"Vzz_1e21_V_per_m2": 5.88, "asymmetry": 0.19}, "O1": {"Vzz_1e21_V_per_m2": -9.62, "asymmetry": 0.92, "isotope": "17O", "quadrupole_coupling_size_MHz": 5.95, "highest_NQR_line_MHz": 1.59}, "O2": {"Vzz_1e21_V_per_m2": 9.79, "asymmetry": 0.71, "isotope": "17O", "quadrupole_coupling_size_MHz": 6.06, "highest_NQR_line_MHz": 1.68}, "O3": {"Vzz_1e21_V_per_m2": -9.09, "asymmetry": 0.99, "isotope": "17O", "quadrupole_coupling_size_MHz": 5.62, "highest_NQR_line_MHz": 1.49}, "O4": {"Vzz_1e21_V_per_m2": 10.6, "asymmetry": 0.43, "isotope": "17O", "quadrupole_coupling_size_MHz": 6.55, "highest_NQR_line_MHz": 1.9}, "O5": {"Vzz_1e21_V_per_m2": 9.04, "asymmetry": 0.74, "isotope": "17O", "quadrupole_coupling_size_MHz": 5.6, "highest_NQR_line_MHz": 1.55}, "O6": {"Vzz_1e21_V_per_m2": 10.0, "asymmetry": 0.51, "isotope": "17O", "quadrupole_coupling_size_MHz": 6.19, "highest_NQR_line_MHz": 1.78}, "O7": {"Vzz_1e21_V_per_m2": 10.4, "asymmetry": 0.42, "isotope": "17O", "quadrupole_coupling_size_MHz": 6.43, "highest_NQR_line_MHz": 1.87}, "O8": {"Vzz_1e21_V_per_m2": 11.2, "asymmetry": 0.25, "isotope": "17O", "quadrupole_coupling_size_MHz": 6.94, "highest_NQR_line_MHz": 2.06}, "O9": {"Vzz_1e21_V_per_m2": 9.25, "asymmetry": 0.84, "isotope": "17O", "quadrupole_coupling_size_MHz": 5.72, "highest_NQR_line_MHz": 1.55}, "F1": {"Vzz_1e21_V_per_m2": 17.0, "asymmetry": 0.05}, "F2": {"Vzz_1e21_V_per_m2": 16.9, "asymmetry": 0.05}, "F3": {"Vzz_1e21_V_per_m2": 17.1, "asymmetry": 0.04}}}, "structure": {"cell": {"a": 6.141, "b": 9.311, "c": 9.939, "alpha": 62.41, "beta": 73.97, "gamma": 73.97}, "sites": [["Cu", "2i", 0.0047, 0.391, 0.189], ["Cu", "2i", 0.2164, 0.9137, 0.7206], ["Cu", "2i", 0.4384, 0.8418, 0.9895], ["P", "2i", 0.0767, 0.2151, 0.948], ["P", "2i", 0.2729, 0.0269, 0.358], ["P", "2i", 0.45, 0.4601, 0.2367], ["O", "2i", 0.0729, 0.1432, 0.2734], ["O", "2i", 0.0709, 0.3808, 0.9391], ["O", "2i", 0.1366, 0.8606, 0.9453], ["O", "2i", 0.2621, 0.0383, 0.5045], ["O", "2i", 0.2969, 0.0967, 0.9942], ["O", "2i", 0.3076, 0.6428, 0.7604], ["O", "2i", 0.3152, 0.3988, 0.1729], ["O", "2i", 0.4359, 0.6431, 0.1722], ["O", "2i", 0.4956, 0.9501, 0.7511], ["F", "2i", 0.0635, 0.2327, 0.7877], ["F", "2i", 0.2387, 0.8536, 0.3931], ["F", "2i", 0.3401, 0.4104, 0.4103]], "relaxed_in": "r²SCAN", "starting_structure": "a calculated one from the Materials Cloud three-dimensional crystals database, as copied in the data set Massive Atomic Diversity"}, "ground_state": {"method": "r²SCAN", "program": "dft", "energy_above_hull_meV_per_atom": 0, "magnetic_order": "antiferromagnetic"}, "notes_on_the_results": {"notes": ["By Löwdin's projections, Cu1's d orbitals hold 9.23 electrons, and dxy + dx²−y² − (dxz + dyz)/2 − dz² is −0.66, with z along the axis of Vzz; Cu2's d orbitals hold 9.23 electrons, and dxy + dx²−y² − (dxz + dyz)/2 − dz² is −0.68, with z along the axis of Vzz; Cu3's d orbitals hold 9.23 electrons, and dxy + dx²−y² − (dxz + dyz)/2 − dz² is −0.66, with z along the axis of Vzz. These counts move charge from anions to cations, so they compare only between sites with like neighbours, and to about 0.03 electron. A positive imbalance makes Vzz more positive, but uneven p orbitals, which aren't counted, often outweigh it.", "Where the asymmetry is near 1, Vzz's sign and axis say little.", "The remaining notes are on the crystal's structure and ground state.", "Without a U, the gap in r²SCAN of a compound with moments on an open d shell can be several times too narrow."]}, "run_times": {"this_property": ["r²SCAN single point with electric field gradients (72 atoms, 48 k-points, spin-polarised): 2.8 min on 16 vCPUs (AMD EPYC).", "r²SCAN single point (72 atoms, 48 k-points, spin-polarised): 4.8 min on 16 vCPUs (AMD EPYC).", "Together these used 2.0 vCPU-hours."]}}